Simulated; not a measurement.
{"formula": "BaNd2ZnS5", "space_group": "I4/mcm", "property": "dielectric response", "method": {"name": "r²SCAN perturbation theory, at 0 K", "program": "our DFT code", "known_error": "In our tests against measurements, in r²SCAN, electronic permittivities of main-group and closed-shell compounds were typically 4% too high (65 crystals), and static ones from 20 to 40 were 16% off (20, mostly measured at room temperature), but no tested crystal had 4f in the core without being an oxide."}, "notes": ["The indices and the reflectance, at normal incidence, hold well below the gap and above the vibrations, and the polarisability is by Clausius and Mossotti's relation. A single permittivity is a mean over directions, and the single index and the reflectance follow from the mean electronic permittivity. The principal indices are listed lowest first, and the birefringence is their spread.", "Tensors have x along a and y in the plane of a and b, and a Born tensor is that of the atom at its site's listed position, with a row for each direction of the field. An element's sites are numbered in the structure's order.", "The listed frequencies are harmonic, at Γ and transverse, with each degenerate set given once. Stability away from Γ wasn't calculated.", "The remaining notes are on the crystal's structure and ground state.", "Nd is calculated as trivalent, with its 4f electrons held in the core, so their moment and levels are left out. Its PAW file is pslibrary's, regenerated with an added f projector that was set by agreement with VASP.", "The gap in r²SCAN is typically 20 to 30% too narrow, by our tests."], "caution": "Some of these results are doubtful; see the notes after them.", "structure": {"cell": {"a": 7.895, "c": 13.629}, "sites": [["Ba", "4a", 0, 0, 0.25], ["Nd", "8h", 0.1621, 0.6621, 0], ["Zn", "4b", 0, 0.5, 0.25], ["S", "4c", 0, 0, 0], ["S", "16l", 0.1488, 0.6488, 0.3655]], "relaxed_in": "r²SCAN", "starting_structure": "a measured one from the Crystallography Open Database"}, "values": {"static_permittivity": 20.3, "electronic_permittivity": 6.43, "ionic_permittivity": 13.9, "refractive_index": 2.53, "principal_refractive_indices": [2.5, 2.552, 2.552], "birefringence": 0.051, "reflectance_below_the_gap": 0.189, "electronic_polarisability_Å3_per_formula_unit": 32.6, "static_permittivity_tensor": [[20.6, 0, 0], [0, 20.6, 0], [0, 0, 19.8]], "electronic_permittivity_tensor": [[6.51, 0, 0], [0, 6.51, 0], [0, 0, 6.25]], "born_charges_e": [{"site": "Ba", "mean": 2.9, "tensor": [[2.67, 0, 0], [0, 2.67, 0], [0, 0, 3.34]]}, {"site": "Nd", "mean": 4.03, "tensor": [[4.42, 0.25, 0], [0.25, 4.42, 0], [0, 0, 3.26]]}, {"site": "Zn", "mean": 2.1, "tensor": [[1.61, 0, 0], [0, 1.61, 0], [0, 0, 3.07]]}, {"site": "S1", "mean": -2.77, "tensor": [[-3.27, 0.28, 0], [-0.28, -3.27, 0], [0, 0, -1.77]]}, {"site": "S2", "mean": -2.57, "tensor": [[-2.46, -0.29, -0.28], [-0.29, -2.46, -0.28], [-0.22, -0.22, -2.79]]}], "infrared_active_frequencies_cm-1": [76, 77, 93, 127, 135, 147, 157, 161, 191, 212, 250, 350, 367], "permittivity_that_each_adds": [0.09, 1.62, 0.0, 0.15, 7.67, 0.78, 0.26, 1.82, 0.01, 0.9, 0.01, 0.3, 0.28], "other_optical_frequencies_cm-1": [63, 67, 74, 78, 88, 102, 116, 121, 125, 127, 127, 152, 153, 158, 171, 175, 191, 211, 218, 221, 318, 372, 382, 383], "highest_polar_longitudinal_frequency_cm-1": 399}, "ground_state": {"method": "r²SCAN", "program": "our DFT code", "energy_above_hull_meV_per_atom": 14, "magnetic_order_without_4f_moments": "none"}, "notes_on_the_results": {"notes": ["The k-mesh may be coarse for the vibrations. It wasn't refined further, since a small error in their forces would change the static permittivity by under 4%.", "Of the 13.9 that the ions add to the mean permittivity, 7.67 comes from the vibration at 135 cm⁻¹ (kinetic energy 77% S and 20% Nd), 1.82 from that at 161 cm⁻¹ (78% S, 12% Zn and 11% Nd) and 1.62 from that at 77 cm⁻¹ (77% Ba). The polar vibrations' mean frequency, weighted by what each adds and taken over inverse squares, is 128 cm⁻¹.", "The lowest optical vibration's kinetic energy is 90% Ba, and the highest one's 85% S and 14% Zn.", "The structure's symmetry forbids piezoelectricity."]}, "run_times": {"this_property": ["Our DFT code, r²SCAN DFPT Γ-point phonons, permittivity and Born charges with their ground state (18 atoms, 32 k-points, 32-point k-mesh for the field's response in a reduced basis): 6.2 min on 16 vCPUs (AMD EPYC)."]}}